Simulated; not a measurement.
{"material": "amorphous SiO₂/largely crystalline HfO₂ with an oxide layer of 75% Sc and 25% Mo", "family": "dipole layers between amorphous silica and largely crystalline hafnia", "design": {"dopant": "Sc", "codopant": "Mo", "share": 25}, "added_cations_1e14_per_cm2": {"Mo": 1.81, "Sc": 5.44}, "method": "Learned potentials made this structure. NEP89 quenched the two films, and PET-MAD relaxed them, and then, with every mass set to 25 u, melted the middle of the stack at 5000 K, held it at 3200 K for 4.5 ps, cooled it to 1400 K in 9 ps and then to 100 K, and relaxed it. r²SCAN at 500 eV (PAW, Γ point, dipole correction) then relaxed it for up to 12 steps, towards 0.12 eV/Å. Atoms tagged 0 stayed where the potentials put them, and those tagged 2 moved as one body. The undoped stacks' and crystalline oxides' values were calculated beforehand in the DFT code, with the same PAW files. A threshold shift is the vacuum step of a blank, which is the same stack with a layer of HfO₂, less this stack's.", "check_against_measurements": "This method missed its check: for six elements, differences between mean shifts were 0.32 V off, where 0.25 was allowed and predicting no change gives 0.44. That supports a large change's direction, and not its size. The other quantities are unchecked. No measured shift was compared for Mo. Measured with Sc alone, in other stacks: −0.05 V for a whole film of its oxide, with fixed charge taken out (Adachi et al., ECS Transactions 11(4), 157, 2007).", "limits": "There is no silicon channel, gate metal or fixed charge, and the layer was put at the interface by hand. The potentials have no explicit long-range electrostatics. PET-MAD's energies favour large dipoles more than r²SCAN's do, so it probably exaggerates differences between layers. The slab's free faces can set its gap. The melt's height is fixed by an assumed volume for each oxide, which the added thickness mostly repeats.", "note": "This is one small glass. Its step scatters from glass to glass by 0.6 to 1.2 V, depending on the layer, so only the mean of many is a prediction. A state's shares are as the DFT code divides it among the atoms, and another division would give other shares.", "zero_of_the_shifts": "The blank only adds HfO₂ to HfO₂, which should shift nothing, yet its vacuum step lies 0.26 ± 0.05 V from that of the stack with no layer, for an unknown cause. So the zero of these shifts is unsure by about that much, and those from the blank were mostly more negative than the measured ones. This layer's mean shift is negative from the blank and positive from the stack with no layer, so the calculation doesn't show which way it moves a threshold.", "threshold_shift_of_all_cells_V": {"mean": -0.052, "standard_error": 0.078, "cells": 125, "mean_from_the_stack_with_no_layer": 0.204}, "r2SCAN": {"vacuum_step_hafnia_less_silica_eV": -2.267, "slab_gap_eV": 1.948, "highest_filled_state_shares": {"O": 0.93, "Si": 0.03, "Hf": 0.0, "Sc": 0.04, "Mo": 0.0}, "lowest_empty_state_shares": {"O": 0.4, "Si": 0.01, "Hf": 0.01, "Sc": 0.02, "Mo": 0.55}, "threshold_shift_V": 0.766, "largest_force_left_eV_per_angstrom": 0.108, "dopants": {"Mo": {"effective_coordination_number": 3.97, "oxygen_bond_angstrom": 1.765, "share_of_its_oxygens_on_Si": 0.25, "share_of_its_oxygens_on_Hf": 0.38}, "Sc": {"effective_coordination_number": 4.16, "oxygen_bond_angstrom": 2.027, "share_of_its_oxygens_on_Si": 0.5, "share_of_its_oxygens_on_Hf": 0.54}}, "Si_O_Si_bridges": 40, "oxygens_on_one_Si": 16, "O_O_bonds": 0}, "structure_from_the_learned_potentials": {"cell_angstrom": [10.5, 10.5, 29.0], "elements": "O Si O O O O Si O O O Si O O O Si O O Si O Si O Si O O O Si O Si Si O Si Si O O O O Si O O O O O Si O O O O O Si Si Si Si O O O O O O O O Si O O Si Si Si O O Si O Si O O Hf O Hf Hf Hf Hf O Hf O Hf Hf O O Hf O Hf O Hf O Hf O O Hf O O O Hf O Hf O O O O O O O O O O Hf O O O O O O O O O O O Hf Hf Hf O Hf O O Hf O O O O Hf O Hf O Hf O O O Sc Sc O O O O O O Mo O Mo O O Sc O O O Sc Sc O Sc O O", "tags": "01010000100110100100010101110100001000111101111011010101101111101001001111221122122112121211222211111221222112212122211112221221111212111222212111111111111111111111111", "positions_angstrom": [[2.121, 7.28, 5.089], [6.463, 8.92, 9.752], [10.264, 1.556, 7.824], [5.174, 3.636, 10.286], [2.691, 8.242, 7.578], [8.355, 8.876, 6.643], [4.831, 10.38, 5.972], [0.05, 10.174, 5.863], [3.518, 9.975, 12.264], [6.27, 8.581, 8.211], [0.687, 0.964, 6.6], [1.517, 7.211, 9.709], [1.507, 2.542, 9.704], [10.127, 7.461, 5.46], [1.509, 6.321, 11.057], [0.096, 8.623, 7.876], [5.405, 4.219, 6.239], [6.281, 8.072, 14.716], [1.073, 3.748, 7.429], [0.381, 2.865, 8.583], [3.674, 9.359, 5.394], [8.373, 3.622, 10.174], [3.021, 3.514, 5.566], [0.628, 10.04, 20.296], [0.8, 4.905, 5.105], [5.883, 4.074, 17.049], [6.341, 5.442, 17.86], [5.893, 4.956, 9.831], [0.868, 6.426, 5.672], [4.659, 8.336, 15.054], [1.425, 3.586, 5.853], [3.498, 0.993, 8.195], [4.831, 1.484, 5.498], [4.603, 10.494, 7.565], [7.392, 10.217, 9.959], [6.742, 6.724, 6.482], [9.913, 8.779, 6.413], [4.023, 2.496, 7.797], [3.338, 0.579, 9.741], [8.993, 4.131, 17.632], [7.574, 2.255, 9.823], [7.504, 4.894, 9.672], [6.857, 8.356, 6.725], [2.123, 4.828, 10.896], [8.007, 6.264, 12.594], [9.735, 3.701, 9.344], [7.22, 7.771, 10.614], [1.055, 6.288, 7.291], [9.599, 6.192, 12.801], [6.733, 6.92, 11.879], [1.317, 7.613, 8.181], [7.747, 2.71, 12.899], [0.813, 2.128, 5.45], [2.321, 7.138, 12.181], [2.126, 0.716, 7.343], [4.988, 9.094, 10.399], [3.177, 2.667, 11.897], [6.137, 9.443, 5.729], [10.117, 5.228, 13.952], [5.64, 5.863, 11.262], [4.26, 10.482, 10.931], [10.42, 6.142, 11.43], [4.448, 4.445, 16.376], [5.452, 5.758, 6.852], [7.058, 1.058, 10.781], [3.242, 7.932, 6.061], [4.287, 6.706, 6.245], [7.81, 1.221, 12.212], [4.372, 2.923, 6.254], [5.309, 5.519, 8.459], [1.857, 3.195, 11.165], [0.159, 2.478, 15.885], [4.13, 9.939, 20.21], [5.977, 6.029, 19.793], [2.529, 3.43, 21.89], [4.279, 4.844, 22.376], [1.084, 6.564, 17.919], [8.705, 2.666, 16.316], [4.279, 10.092, 22.389], [6.033, 5.956, 22.096], [3.456, 9.312, 16.433], [9.528, 3.426, 21.894], [0.779, 4.842, 22.376], [2.325, 9.014, 19.681], [5.676, 2.938, 18.173], [2.529, 0.704, 22.093], [9.381, 8.044, 19.813], [4.278, 8.718, 23.861], [9.493, 3.766, 19.558], [7.775, 3.469, 23.849], [4.176, 1.004, 18.681], [7.561, 4.511, 20.221], [9.53, 2.176, 23.478], [2.528, 8.678, 21.906], [4.275, 3.472, 23.847], [0.78, 10.09, 22.389], [0.174, 2.156, 18.794], [2.037, 8.582, 14.681], [4.228, 2.231, 20.246], [6.174, 9.095, 19.35], [2.041, 6.126, 15.809], [7.781, 4.842, 22.379], [0.778, 6.276, 23.907], [7.168, 9.376, 15.004], [4.28, 1.033, 23.906], [6.026, 3.432, 21.892], [6.026, 8.68, 21.906], [9.74, 9.319, 18.222], [4.949, 9.8, 17.624], [0.78, 1.032, 23.908], [0.782, 3.471, 23.847], [10.103, 9.88, 15.282], [2.529, 7.423, 23.485], [2.285, 5.146, 18.306], [7.784, 6.276, 23.91], [9.529, 0.699, 22.098], [6.031, 0.704, 22.096], [5.936, 7.773, 13.054], [9.568, 6.42, 18.528], [7.343, 8.302, 17.753], [10.187, 7.326, 16.184], [9.53, 5.954, 22.092], [9.527, 8.676, 21.905], [4.279, 6.277, 23.905], [6.326, 2.528, 20.052], [7.778, 10.09, 22.391], [6.029, 2.18, 23.477], [9.963, 7.786, 13.353], [2.705, 3.766, 19.688], [8.32, 2.089, 19.907], [2.923, 2.578, 18.055], [2.53, 2.181, 23.475], [6.152, 0.68, 19.311], [2.528, 5.956, 22.091], [2.369, 0.061, 18.373], [2.819, 0.541, 15.908], [9.542, 0.562, 19.282], [7.779, 1.031, 23.911], [9.531, 7.422, 23.485], [0.779, 8.718, 23.861], [6.031, 7.425, 23.487], [0.963, 7.458, 19.771], [7.774, 8.716, 23.863], [4.363, 4.845, 20.266], [4.69, 3.832, 12.154], [7.987, 6.406, 17.094], [6.948, 3.632, 15.976], [5.478, 1.03, 11.155], [8.485, 0.971, 17.339], [7.017, 6.812, 15.403], [6.253, 3.201, 13.148], [0.629, 2.932, 12.164], [0.277, 8.346, 14.847], [4.859, 7.558, 19.398], [3.159, 4.929, 15.184], [3.966, 5.451, 13.721], [7.486, 7.301, 20.099], [1.555, 1.595, 17.045], [2.353, 8.129, 17.701], [2.241, 3.538, 14.72], [8.718, 2.647, 14.214], [0.204, 3.331, 13.959], [3.625, 8.237, 13.069], [8.505, 3.692, 11.798], [8.318, 9.634, 16.599], [0.77, 4.434, 20.27], [8.083, 9.805, 20.213]]}, "structure_after_r2SCAN": {"cell_angstrom": [10.5, 10.5, 29.0], "elements": "O Si O O O O Si O O O Si O O O Si O O Si O Si O Si O O O Si O Si Si O Si Si O O O O Si O O O O O Si O O O O O Si Si Si Si O O O O O O O O Si O O Si Si Si O O Si O Si O O Hf O Hf Hf Hf Hf O Hf O Hf Hf O O Hf O Hf O Hf O Hf O O Hf O O O Hf O Hf O O O O O O O O O O Hf O O O O O O O O O O O Hf Hf Hf O Hf O O Hf O O O O Hf O Hf O Hf O O O Sc Sc O O O O O O Mo O Mo O O Sc O O O Sc Sc O Sc O O", "tags": "01010000100110100100010101110100001000111101111011010101101111101001001111221122122112121211222211111221222112212122211112221221111212111222212111111111111111111111111", "positions_angstrom": [[2.121, 7.28, 5.089], [6.427, 8.934, 9.75], [10.264, 1.556, 7.824], [5.122, 3.656, 10.302], [2.691, 8.242, 7.578], [8.355, 8.876, 6.643], [4.831, 10.38, 5.972], [0.05, 10.174, 5.863], [3.463, 9.976, 12.243], [6.27, 8.581, 8.211], [0.687, 0.964, 6.6], [1.488, 7.207, 9.712], [1.478, 2.568, 9.73], [10.127, 7.461, 5.46], [1.375, 6.347, 11.071], [0.096, 8.623, 7.876], [5.405, 4.219, 6.239], [6.09, 8.185, 14.696], [1.073, 3.748, 7.429], [0.381, 2.865, 8.583], [3.674, 9.359, 5.394], [8.341, 3.629, 10.162], [3.021, 3.514, 5.566], [0.318, 10.214, 20.28], [0.8, 4.905, 5.105], [5.65, 4.262, 17.041], [6.081, 5.63, 17.854], [5.857, 4.965, 9.841], [0.868, 6.426, 5.672], [4.471, 8.433, 15.049], [1.425, 3.586, 5.853], [3.498, 0.993, 8.195], [4.831, 1.484, 5.498], [4.603, 10.494, 7.565], [7.35, 10.234, 9.972], [6.742, 6.724, 6.482], [9.913, 8.779, 6.413], [4.023, 2.496, 7.797], [3.285, 0.583, 9.733], [8.732, 4.306, 17.617], [7.532, 2.267, 9.823], [7.466, 4.903, 9.688], [6.857, 8.356, 6.725], [2.011, 4.856, 10.969], [7.868, 6.287, 12.637], [9.708, 3.69, 9.337], [7.158, 7.802, 10.655], [1.055, 6.288, 7.291], [9.47, 6.26, 12.778], [6.614, 6.959, 11.901], [1.317, 7.613, 8.181], [7.62, 2.769, 12.872], [0.813, 2.128, 5.45], [2.124, 7.175, 12.229], [2.126, 0.716, 7.343], [4.94, 9.106, 10.368], [3.093, 2.703, 11.936], [6.137, 9.443, 5.729], [10.027, 5.313, 13.925], [5.556, 5.895, 11.248], [4.211, 10.48, 10.913], [10.268, 6.195, 11.392], [4.203, 4.605, 16.383], [5.452, 5.758, 6.852], [6.995, 1.077, 10.776], [3.242, 7.932, 6.061], [4.287, 6.706, 6.245], [7.708, 1.266, 12.226], [4.372, 2.923, 6.254], [5.309, 5.519, 8.459], [1.769, 3.215, 11.2], [-0.08, 2.656, 15.919], [3.838, 10.113, 20.198], [5.69, 6.218, 19.788], [2.229, 3.615, 21.872], [3.98, 5.029, 22.358], [0.818, 6.752, 17.906], [8.459, 2.835, 16.298], [3.979, 10.276, 22.371], [5.734, 6.141, 22.078], [3.22, 9.436, 16.389], [9.228, 3.611, 21.876], [0.479, 5.026, 22.358], [2.037, 9.205, 19.656], [5.439, 3.122, 18.16], [2.229, 0.889, 22.075], [9.104, 8.235, 19.792], [3.978, 8.902, 23.843], [9.212, 3.943, 19.545], [7.475, 3.653, 23.831], [3.896, 1.166, 18.666], [7.272, 4.688, 20.21], [9.23, 2.36, 23.46], [2.229, 8.863, 21.888], [3.976, 3.657, 23.829], [0.48, 10.274, 22.371], [-0.087, 2.338, 18.805], [1.836, 8.729, 14.667], [3.941, 2.407, 20.226], [5.908, 9.273, 19.299], [1.878, 6.294, 15.763], [7.481, 5.027, 22.361], [0.479, 6.461, 23.889], [6.946, 9.51, 14.968], [3.98, 1.218, 23.888], [5.726, 3.616, 21.874], [5.727, 8.864, 21.888], [9.497, 9.484, 18.185], [4.68, 9.965, 17.603], [0.48, 1.216, 23.89], [0.482, 3.655, 23.829], [9.872, 9.972, 15.234], [2.23, 7.608, 23.467], [2.003, 5.322, 18.294], [7.485, 6.46, 23.892], [9.229, 0.884, 22.08], [5.732, 0.889, 22.078], [5.782, 7.819, 13.052], [9.302, 6.598, 18.528], [7.109, 8.478, 17.737], [9.987, 7.433, 16.159], [9.231, 6.139, 22.074], [9.228, 8.86, 21.887], [3.979, 6.462, 23.887], [6.041, 2.704, 20.04], [7.478, 10.274, 22.373], [5.73, 2.364, 23.459], [9.8, 7.862, 13.321], [2.413, 3.937, 19.663], [8.039, 2.268, 19.885], [2.669, 2.756, 18.029], [2.23, 2.365, 23.457], [5.871, 0.855, 19.306], [2.228, 6.141, 22.073], [2.071, 0.25, 18.375], [2.565, 0.666, 15.904], [9.256, 0.746, 19.237], [7.48, 1.215, 23.893], [9.231, 7.607, 23.467], [0.48, 8.902, 23.843], [5.731, 7.61, 23.469], [0.684, 7.649, 19.742], [7.475, 8.901, 23.845], [4.068, 5.028, 20.249], [4.568, 3.919, 12.145], [7.76, 6.533, 17.103], [6.717, 3.835, 15.96], [5.416, 1.04, 11.128], [8.235, 1.126, 17.299], [6.837, 6.947, 15.404], [6.141, 3.286, 13.119], [0.534, 2.941, 12.184], [0.08, 8.449, 14.816], [4.588, 7.747, 19.378], [2.96, 5.062, 15.143], [3.812, 5.549, 13.691], [7.204, 7.482, 20.082], [1.316, 1.752, 17.023], [2.114, 8.299, 17.694], [2.042, 3.652, 14.726], [8.539, 2.744, 14.22], [0.034, 3.39, 13.953], [3.462, 8.261, 13.08], [8.443, 3.712, 11.792], [8.105, 9.771, 16.555], [0.482, 4.625, 20.26], [7.814, 9.989, 20.181]]}, "run_times": ["melt and quench of 2 cells with the learned potential PET-MAD, 64 runs (167 atoms): 2,486 to 5,265 s each on 4 vCPUs (AMD EPYC, Intel Xeon).", "r²SCAN relaxation, 127 runs (167 atoms): 100 to 968 s each on 16 vCPUs (AMD EPYC, Intel Xeon).", "HSE06 single point, 4 runs (167 atoms): 435 to 449 s each on 16 vCPUs (AMD EPYC)."]}